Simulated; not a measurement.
{"formula": "Fr2PuF6", "space_group": "P-3m1", "property": "magnetic ground state among collinear orders", "method": {"name": "r²SCAN", "program": "dft", "known_error": "On compounds of Ce, Yb and the actinides in our tests, it told rightly whether a magnet has a net moment or is an antiferromagnet in 29 of 41, and gave moments to 30 of 43 that have no magnetic order."}, "notes": ["The moments are spins alone, and a site's is that within a sphere whose radius is about 0.4 of its atom's shortest bond.", "The values with spin–orbit coupling rest on a further run, with no atom moved and the spins started along c. All the others leave it out. A small change in an actinide's spin doesn't show that the coupling matters little.", "Nearly all the compounds of Fr from which the hull is built are copies of like elements' compounds, so a missing competing phase is likelier than usual.", "A partly filled 5f shell has several states in r²SCAN, and a calculation can end in one that is up to 0.1 eV per atom above the lowest, with another gap and another ranking of the magnetic orders.", "The moments on plutonium are the spins alone, without the orbital moment, which opposes the spin and is usually as large or larger. The real moments on plutonium, and their order, may be quite different, or they may vanish.", "r²SCAN puts the filled 5f levels of plutonium too high and the empty ones too low, so the real gap may be much wider than r²SCAN's, as it was by 1.5 to 2 eV in our tests of three dioxides.", "With spin–orbit coupling a gap in r²SCAN is usually too narrow, so it needn't be nearer the real one than the gap without."], "caution": "Some of these results are doubtful; see the notes after them.", "values": {"magnetic_order": "ferromagnetic", "kind_of_order_is_decided_in_this_method": false, "net_moment_μB_per_formula_unit": 4.0, "magnetisation_T": 0.24, "site_moments_μB": {"Pu": 3.51}, "with_spin_orbit": {"sizes_of_spin_moments_μB": {"Pu": 3.36}, "net_spin_moment_μB_per_formula_unit": 3.86}, "without_it_on_the_same_k_points": {"sizes_of_spin_moments_μB": {"Pu": 3.51}, "net_spin_moment_μB_per_formula_unit": 4.0}, "list_of_orders_from_another_structure_or_filling": [{"order": "spins opposed in all of the Pu–Pu pairs at 5.02 Å and 2/3 at 6.71 Å", "energy_meV_per_magnetic_atom": -101}, {"order": "spins opposed in all of the Pu–Pu pairs at 5.02 Å and none at 6.71 Å", "energy_meV_per_magnetic_atom": -0.1}, {"order": "spins opposed in none of the Pu–Pu pairs at 5.02 Å and 2/3 at 6.71 Å", "energy_meV_per_magnetic_atom": 0.0}, {"order": "parallel spins", "energy_meV_per_magnetic_atom": 0}]}, "structure": {"cell": {"a": 6.728, "c": 5.009}, "sites": [["Fr", "2d", "1/3", "2/3", 0.2969], ["Pu", "1a", 0, 0, 0], ["F", "6i", 0.1574, 0.8426, 0.7722]], "relaxed_in": "r²SCAN", "starting_structure": "a guess, made by putting other elements into another crystal's structure, with its cell estimated from like compounds, by learned potentials and a fit to DFT's volumes"}, "ground_state": {"method": "r²SCAN", "program": "dft", "energy_above_hull_meV_per_atom": 0}, "notes_on_the_results": {"notes": ["By their coarse meshes of k-points, the list's energies can be several meV off.", "The magnetic order is undecided, since the lowest states are too close to rank with confidence. One of them has opposed spins and no net moment, and the values are for another.", "This is the lowest state found from four collinear starts. The list's distances and energies, per Pu, are from rougher runs with fewer k-points, on the structure to which parallel spins first relaxed. With the two compared states relaxed and with the full k-points, the best other state lies within 0.1 meV per Pu of it.", "Parallel spins gain 116 meV per Pu by a distortion that changes the crystal's symmetry, to which an opposed order led, and the comparison allows for that. Much of that gain may come from another filling of the f orbitals, and not from the atoms' moves.", "A distortion to a lower symmetry strains the crystal by up to 0.4% and shifts atoms by up to 0.04 Å, which is averaged out in the structure that is given.", "The list is from before parallel spins gained 116 meV per Pu, so its differences hold much of that gain, and aren't couplings of the spins.", "A run with spin–orbit coupling can settle in several states, so it was started both afresh and from the saved density of a run without the coupling. The start from the density gives the values with the coupling, since it ended 53 meV per Pu atom below the fresh start, which had a gap of 1.62 eV. These starts can't rule out a still lower state. Each run that read the density was on the DFT code, and its time includes a repeat of the run that saved it."]}}